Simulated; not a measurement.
{"formula": "SrCa3O4", "space_group": "Pm-3m", "property": "point defect", "of": {"defect": "interstitial H"}, "method": {"name": "r²SCAN supercell at one k-point, searched from several starting structures in PBEsol, corrected for its size, and set against HSE06's band edges", "program": "VASP 6.6.1, with our DFT code for the band edges and the permittivity, and pydefect 0.10.1 for the correction", "known_error": "Hydrogen's levels were 0.07 eV from measured ones on average in eight semiconductors, though in wide gaps it came out deep where a shallow state is also seen; formation energies were 0.5 eV off for Schottky and Frenkel pairs, nearly all in halides, and a like calculation of neutral oxygen vacancies was 0.8 eV off."}, "notes": ["Charges from +1 to −1 were calculated, in a supercell of 64 atoms whose images lie 9.8 Å apart. There, at one mean-value k-point, away from Γ, VASP relaxed eleven defect structures with PBEsol, and then, with r²SCAN, the best at each charge that the defect held. A relaxation stops, often at its first step in the second functional, once it is predicted to gain under 4 meV more in the first or 8 meV in the second, and that gain is counted. One that runs out of steps may have up to 50 meV left. The size correction (after Kumagai and Oba) uses a static permittivity of 18.2.", "Only its likeliest places were calculated, so a lower one may have been missed. Only the nearest neighbours are listed, so longer bonds may be left out. HSE06 often makes so wide a gap too narrow, by a few tenths of an eV or, in the widest, by over 2 eV, so levels may lie further from one edge or both than is given, and one just inside the true gap may be missed. The edges' error also passes into the formation energies of charged states, and of those with a shallow or localised carrier.", "The remaining notes are on the crystal's structure and ground state.", "The gap in r²SCAN is typically 20 to 30% too narrow, by our tests."], "values": {"host_band_gap_eV": 5.03, "stable_charges": [1, -1], "transition_levels": [{"charges": "+1/-1", "above_valence_band_eV": 3.34, "below_conduction_band_eV": 1.68}], "formation_energy_with_fermi_level_at_valence_band_top_eV": {"+1": -0.97, "-1": 5.71}, "formation_energy_with_fermi_level_in_mid_gap_eV": 1.54, "growth_for_these_energies": {"favours_the_defect": "most", "chemical_potentials_from_elements_at_0_K_eV": {"H": -0.71}, "in_equilibrium_with": ["H₂ gas at 1000 K and 1 bar"]}}, "structure": {"cell": {"a": 4.901}, "sites": [["Sr", "1a", 0, 0, 0], ["Ca", "3c", 0, 0.5, 0.5], ["O", "1b", 0.5, 0.5, 0.5], ["O", "3d", 0.5, 0, 0]], "relaxed_in": "r²SCAN", "starting_structure": "a calculated one from the Materials Project"}, "ground_state": {"method": "r²SCAN", "program": "our DFT code", "energy_above_hull_meV_per_atom": 45, "magnetic_order": "none"}, "notes_on_the_results": {"notes": ["Aligned by the mean electrostatic potential, HSE06's valence-band top lies 0.77 eV below r²SCAN's, and its conduction-band bottom 0.37 eV above r²SCAN's, whose gap is 3.88 eV with the supercell's settings. Unless it is said below, a deep level stays put while those edges move, so its depth changes by that edge's shift.", "The level (+1/−1) takes more than one electron at once (negative U), and there the charge 0 lies 0.47 eV higher with its electron self-trapped (and its self-interaction taken out).", "At a charge of +1, it has 1 O at 0.95 Å. At a charge of −1, it has 3 Ca at 2.04 Å, 1 Sr at 2.20 Å and 4 O at 2.31 to 2.43 Å.", "The following capture's numbers are only for information, and aren't settled, since one of its two states is never stable. At a charge of 0 the defect can capture a hole from the valence-band top, which frees 3.81 eV. The atoms then move, by 2.0 amu^½ Å in mass-weighted distance, and give 2.48 eV to phonons, so the emission peaks at 1.33 eV. Of that relaxation, 0.44 eV is the correction for the cell's size, mostly for the ions' polarisation beyond it. The motion and its forces are only those within the cell. By the forces that set off that motion, the phonons' mean energy is 159 meV, and so the Huang–Rhys factor is 16. That makes the band 1.48 eV wide at half its height in the cold, and 1.48 eV at 300 K. The two states' parabolas cross 0.18 eV up, which is the classical barrier to capture without light. Any error in HSE06's gap passes into these energies. This capture is at the level (+1/0), 3.81 eV above the valence-band top and 1.22 eV below the conduction-band bottom. That isn't among the levels above, since the state at a charge of 0 misses being stable by 0.47 eV where it comes nearest. In that state the electron traps itself. 38% of its orbital is on one O, with 22% on one H nearby. The O's bond to H, of 0.95 Å, lengthens by 0.35 Å, and its 6 bonds to Ca, of 2.50 to 2.65 Å, change by between −0.16 and +0.09 Å. The O moves 0.26 Å relative to those neighbours.", "With the Fermi level at the valence-band top, the formation energy is 2.84 eV at a charge of 0. By these runs that charge is never stable.", "H₂ is taken as no richer than at 1000 K and 1 bar, and all else is at 0 K. Steam and hydrogen's other gaseous compounds are counted only as solids at 0 K, so in a crystal that hydrogen reduces easily the true formation energy is higher. With the Fermi level less than 0.97 eV above the valence-band top its energy is below zero, so it would form until it had pushed the Fermi level back."]}, "run_times": {"this_property": ["Our DFT code, r²SCAN single point (8 atoms, 5×5×5 k-mesh): 4 s on 4 vCPUs (Intel Xeon 6975P-C).", "Our DFT code, HSE06 single point (8 atoms, 54 k-points): 6 s on 16 vCPUs (Intel Xeon).", "Our DFT code, r²SCAN single point with band energies (8 atoms, 256 k-points, bands at 4 k-points): 6 s on 4 vCPUs (Intel Xeon 6975P-C).", "Our DFT code, r²SCAN DFPT Γ-point phonons, permittivity and Born charges with their ground state (8 atoms, 5×5×5 k-mesh, further k-points of its own for the field's response): 37 s on 4 vCPUs (Intel Xeon Platinum 8375C).", "pydefect, finite-size charge corrections, 16 runs: 2 to 4 s each on 4 vCPUs (AMD EPYC), summing to 43 s.", "Its runs, timed or not, include those on the perfect crystal, and any on an element, but not those behind its hull of competing phases."]}}